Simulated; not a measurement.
{"formula": "Mo12AlGe3", "space_group": "Pmmm", "property": "relaxed structure and formation energy", "method": {"name": "r²SCAN", "program": "dft", "known_error": "On alloys and other crystals with few anions or none in our tests, it missed measured formation enthalpies by 0.05 eV per atom and volumes by 1.5% on average. Its competing phases and elements may have used any of our builds. Put on one zero, their energies agreed within 0.13 meV per atom in nine of ten, but about one magnetic run in fifty ended in another state."}, "notes": ["A learned potential took the relaxation's first steps, and DFT finished it. No distortion of lower symmetry was looked for, except any that an order of spins or orbitals brings, so the crystal may be unstable against one.", "The hull is built from a list of measured and predicted phases of these elements, in the same method. Most of those were relaxed by a learned potential and then loosely by DFT, which in a few left the potential's cell as it was.", "In our tests the cohesive energies of 22 transition metals missed by 0.4 eV per atom on average, and a compound carries its elements' errors in proportion.", "The states at the Fermi level are averaged over about 0.1 eV.", "A label such as Mo1 counts that element's sites, in the structure's order.", "The formation energy is relative to bcc Mo, fcc Al and diamond Ge.", "Our list of phases has no other structure of this formula, so none was compared."], "values": {"formation_energy_eV_per_atom": -0.19, "energy_above_hull_meV_per_atom": 0, "cohesive_energy_eV_per_atom": 5.36, "band_gap_eV": 0.0, "states_at_fermi_level_per_eV_per_atom": 0.48, "unenhanced_sommerfeld_coefficient_mJ_per_K2_per_mol_of_atoms": 1.13, "density_g_per_cm3": 9.63, "volume_Å3_per_atom": 15.04, "magnetic_order": "none", "dimensions_of_bonding": 3, "is_polar": false, "nearest_neighbours_Å": {"Mo–Mo": 2.46, "Mo–Ge": 2.75, "Mo–Al": 2.76}, "neighbours": {"Mo1 and Mo3": "10 Mo (2 at 2.46 to 2.47 and 8 at 3.02 Å), 2 Ge at 2.75 to 2.76 Å and 2 Al at 2.76 Å", "Mo2 and Mo4": "10 Mo (2 at 2.46 to 2.47 and 8 at 3.02 Å) and 4 Ge at 2.76 to 2.77 Å", "Mo5": "10 Mo (2 at 2.47 and 8 at 3.02 Å), 3 Ge at 2.76 Å and 1 Al at 2.76 Å", "Al": "12 Mo at 2.76 Å [icosahedron]", "Ge1 and Ge2": "12 Mo at 2.75 to 2.77 Å [icosahedron]"}, "lowest_mixture_of_other_formulas": [{"formula": "Mo3Ge", "space_group": "Pm-3n", "share_of_atoms": 0.5, "formation_energy_eV_per_atom": -0.155, "structure_is_from": "the Materials Project"}, {"formula": "Mo6AlGe", "space_group": "Pm-3", "share_of_atoms": 0.5, "formation_energy_eV_per_atom": -0.22, "structure_is_by_analogy": true}], "energy_above_that_mixture_meV_per_atom": -2}, "structure": {"cell": {"a": 4.937, "b": 4.937, "c": 9.875}, "sites": [["Mo", "2i", 0.2504, 0, 0], ["Mo", "2j", 0.2494, 0, 0.5], ["Mo", "2r", 0, 0.5, 0.1249], ["Mo", "2r", 0, 0.5, 0.3747], ["Mo", "4v", 0.5, 0.2499, 0.2502], ["Al", "1f", 0.5, 0.5, 0], ["Ge", "1h", 0.5, 0.5, 0.5], ["Ge", "2q", 0, 0, 0.2492]], "relaxed_in": "r²SCAN", "before_relaxation": {"source": "a guess, made by putting other elements into another crystal's structure, and relaxing or resizing it with learned potentials", "space_group": "Pmmm", "cell": {"a": 4.945, "b": 4.945, "c": 9.881}, "sites": [["Mo", "2i", 0.2517, 0, 0], ["Mo", "2j", 0.2495, 0, 0.5], ["Mo", "2r", 0, 0.5, 0.1241], ["Mo", "2r", 0, 0.5, 0.3749], ["Mo", "4v", 0.5, 0.2505, 0.2502], ["Al", "1f", 0.5, 0.5, 0], ["Ge", "1h", 0.5, 0.5, 0.5], ["Ge", "2q", 0, 0, 0.2491]]}}, "notes_on_the_results": {"notes": ["The relaxed crystal is itself among the listed phases, one built by analogy with a form of V₁₂AlGe₃.", "No lower state came from starting with parallel spins."]}, "run_times": {"relaxation_and_ground_state": ["The learned potential PET-MAD, first guess at the structure, which DFT may not use (16 atoms): 15 s on 4 vCPUs (AMD EPYC).", "r²SCAN single point, 2 runs (16 atoms): 14 s (144 k-points, light settings) and 20 s (48 k-points, spin-polarised) on 4 vCPUs (AMD EPYC).", "r²SCAN single point, 3 runs (16 atoms): from 9 s to 13 s (both of those: 144 k-points, spin-polarised, light settings) on 16 vCPUs, summing to 33 s.", "r²SCAN relaxation (16 atoms, 180 k-points, 5 steps): 12 s on 16 vCPUs (AMD EPYC).", "r²SCAN single point with band energies (16 atoms, 180 k-points, bands at 195 k-points): 18 s on 16 vCPUs (AMD EPYC).", "Together these used 20 vCPU-minutes."]}}